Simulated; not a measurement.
{"formula": "YVPt6", "space_group": "P4/mmm", "property": "orbital make-up of the electronic states", "method": {"name": "r²SCAN, with Löwdin's projections of the states", "program": "our DFT code", "known_error": "In our tests on 61 crystals, our DFT code and VASP agreed within 0.05 eV on a centre and 1 point on a share nine times in ten, but another choice of orbitals often changes a share by 10 to 60% of itself, and typically moves a centre by 0.1 eV, or by 0.3 for an early metal's d and 0.7 for a metal's p."}, "notes": ["Our DFT code projects the states on free atoms' orbitals, made orthogonal by Löwdin's method, and our own script averages over energy, so counts and shares are approximate.", "A shell's centre is the mean energy of the middle 80% of its filled states, over all its element's atoms, and its marks are the means around their 10% and 90% points. Its count includes its share of the bonds, so a formally empty shell has one too.", "Energies are from the Fermi level, and states are counted down to −12 eV, or −17 for Y 4d and V 3d. A shell may have gaps between its marks, so its centre is a mean and needn't be a level. Weight in a distant band can pull a mark far out, and the centre too.", "Densities of states are of both spins, and are converged to about 5%, except beside narrow peaks and in dips. Those at the Fermi level are averaged over about 0.1 eV, so beside a steep edge they take in its tail.", "The rest of the states lies in shells that aren't named, such as most elements' outer s, or in no orbital, as between the atoms. Most metals' empty p shells aren't projected on, so their neighbours' counts and shares take in part of that weight.", "The d shell of Y is wide enough to take in part of the neighbours' states, so its weight in the filled states and at the Fermi level can be too high.", "These states are calculated without spin–orbit coupling, which would split Pt 5d.", "The remaining notes are on the crystal's structure and ground state.", "r²SCAN can give a metal moments that are too large, or that the real one lacks, and can choose the wrong order."], "values": {"filled_shells": {"Y 4d": {"electrons_per_atom": 2.2, "centre_eV": -3.6, "lower_mark_eV": -6.0, "upper_mark_eV": -1.0}, "V 3d": {"electrons_per_atom": 3.7, "centre_eV": -2.32, "lower_mark_eV": -5.6, "upper_mark_eV": -0.3}, "Pt 5d": {"electrons_per_atom": 9.0, "centre_eV": -3.5, "lower_mark_eV": -5.8, "upper_mark_eV": -1.2}}, "states_at_the_fermi_level_per_eV_per_atom": 0.61, "mean_states_per_eV_per_atom_in_ranges_from_the_fermi_level": {"−1.5 to 0 eV": 0.81, "−0.3 to 0 eV": 0.83, "0 to 0.3 eV": 0.52, "0 to 1.5 eV": 0.58}, "shares_at_the_fermi_level_percent": {"Pt 5d": 70, "V 3d": 21, "Y 4d": 2, "the rest": 7}, "states_at_the_fermi_level_per_eV_per_atom_of_its_element": {"Y 4d": 0.1, "V 3d": 1.02, "Pt 5d": 0.57}}, "structure": {"cell": {"a": 3.99, "c": 8.035}, "sites": [["Y", "1a", 0, 0, 0], ["V", "1b", 0, 0, 0.5], ["Pt", "1c", 0.5, 0.5, 0], ["Pt", "1d", 0.5, 0.5, 0.5], ["Pt", "4i", 0, 0.5, 0.2669]], "relaxed_in": "r²SCAN", "starting_structure": "a calculated one from the Alexandria database"}, "ground_state": {"method": "r²SCAN", "program": "our DFT code", "energy_above_hull_meV_per_atom": 16, "magnetic_order": "antiferromagnetic"}, "notes_on_the_results": {"notes": ["Within 1.5 eV of the Fermi level the density of states, per eV and atom and averaged over about 0.1 eV, is highest (1.06) at the lower end of that range. Within 1.5 eV of the Fermi level it is lowest (0.27) at +1.05 eV."]}, "run_times": {"this_property": ["Our DFT code, r²SCAN single point with density of states (16 atoms, 243 k-points, 1,156-point k-mesh for the density of states, spin-polarised): 81 s on 16 vCPUs (AMD EPYC)."]}}